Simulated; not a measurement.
{"formula": "C7H8N4", "space_group": "P2_12_12", "property": "relaxed structure and formation energy", "method": {"name": "r²SCAN+rVV10", "program": "dft", "known_error": "On molecular and organic crystals with hydrogen in our tests, none with a Hubbard U, it put 14 formation energies 0.1 eV per atom below their measured enthalpies, and made volumes 5% too small, on average. Its competing phases and elements may have used any of our builds. Put on one zero, their energies agreed within 0.13 meV per atom in nine of ten, but about one magnetic run in fifty ended in another state."}, "notes": ["The hull is built from a list of measured and predicted phases of these elements, in the same method. Most of those were relaxed by a learned potential and then loosely by DFT, which in a few left the potential's cell as it was.", "The formation energy leaves out zero-point energy, which matters with so much hydrogen.", "The cohesive energy is relative to free atoms, and not to free molecules.", "An organic compound can lie far above the hull and still keep, since its bonds change only over high barriers.", "The groups are judged by their atoms' distances, and leave out bonds to metals.", "A label such as C1 counts that element's sites, in the structure's order.", "The formation energy is relative to graphite, H₂ molecules and N₂ molecules.", "Our list of phases has no other structure of this formula, so none was compared.", "In a crystal of molecules, the gap in r²SCAN+rVV10 was typically 35 to 45% narrower than by G₀W₀ in our tests."], "values": {"formation_energy_eV_per_atom": 0.0, "energy_above_hull_meV_per_atom": 214, "cohesive_energy_eV_per_atom": 4.83, "band_gap_eV": 4.63, "gap_is_direct": false, "least_direct_gap_eV": 4.74, "density_g_per_cm3": 1.46, "volume_Å3_per_atom": 8.89, "magnetic_order": "none", "covalent_groups_of_non_metals_per_formula_unit": {"C7H8N4": 1}, "dimensions_of_bonding": 0, "is_polar": false, "nearest_neighbours_Å": {"C–H": 1.08, "C–N": 1.32}, "neighbours": {"C1": "2 H at 1.09 Å (111° apart) and 2 N at 1.45 Å (N–C–N 112°)", "C2": "1 H at 1.08 Å and 2 N at 1.32 and 1.36 Å (N–C–N 112°)", "C3 and C4": "1 H at 1.08 Å, 1 C at 1.37 Å and 1 N at 1.37 to 1.38 Å (C–C–N 105 to 111°)", "H1, H2, H3 and H4": "1 C at 1.08 to 1.09 Å", "N1": "3 C (1 at 1.36, 1 at 1.37 and 1 at 1.45 Å)", "N2": "2 C at 1.32 and 1.38 Å (105° apart)"}, "lowest_mixture_of_other_formulas": [{"formula": "NH3", "space_group": "P2_13", "share_of_atoms": 0.421, "formation_energy_eV_per_atom": -0.365, "structure_is_from": "the Materials Project"}, {"formula": "C", "share_of_atoms": 0.316}, {"formula": "C3H6N6", "space_group": "P2_1/c", "share_of_atoms": 0.263, "formation_energy_eV_per_atom": -0.23}], "energy_above_that_mixture_meV_per_atom": 214}, "measured": ["Measured at 298 K: a = 8.036 Å, b = 10.545 Å and c = 4.361 Å (Li, Acta Crystallographica E, 2006; COD 2208852). The relaxed volume is 8.6% smaller. In the measured cell, the relaxed fractional coordinates put every atom but H within 0.11 Å of its measured place, and every H within 0.29 Å. A measured place of H is often rough, above all where it was found with X-rays, which hardly see H and put it too near the atom that it is bonded to.", "Measured: volume 9.73 Å³/atom (293 K, diffraction)."], "structure": {"cell": {"a": 7.872, "b": 10.453, "c": 4.107}, "sites": [["C", "2a", 0, 0, 0.1257], ["C", "4c", 0.125, 0.1961, 0.8723], ["C", "4c", 0.1644, 0.6164, 0.3879], ["C", "4c", 0.2576, 0.0156, 0.7636], ["H", "4c", 0.0317, 0.2588, 0.9808], ["H", "4c", 0.0664, 0.9299, 0.2754], ["H", "4c", 0.0536, 0.6146, 0.5426], ["H", "4c", 0.2202, 0.4139, 0.2393], ["N", "4c", 0.1227, 0.0681, 0.9283], ["N", "4c", 0.2524, 0.2291, 0.682]], "relaxed_in": "r²SCAN+rVV10", "before_relaxation": {"source": "a measured one from the Crystallography Open Database", "space_group": "P2_12_12", "cell": {"a": 8.036, "b": 10.545, "c": 4.361}, "sites": [["C", "2a", 0, 0, 0.1006], ["C", "4c", 0.123, 0.1959, 0.8707], ["C", "4c", 0.1773, 0.6195, 0.3841], ["C", "4c", 0.2487, 0.0198, 0.7503], ["H", "4c", 0.048, 0.2524, 0.9582], ["H", "4c", 0.0594, 0.941, 0.2315], ["H", "4c", 0.0849, 0.6141, 0.5118], ["H", "4c", 0.2206, 0.435, 0.2652], ["N", "4c", 0.1182, 0.0692, 0.9156], ["N", "4c", 0.2438, 0.2299, 0.6921]]}}, "notes_on_the_results": {"notes": ["DFT reaches this structure both by itself and after a learned potential has taken the relaxation's first steps. No distortion of lower symmetry was looked for, except any that an order of spins or orbitals brings, so the crystal may be unstable against one.", "Its volume ends 9% smaller than in the measured structure from which it began. The calculation leaves out thermal and zero-point expansion.", "The strongest bonds, judged by their lengths, form separate C₇H₈N₄ groups, and the shortest contact between those is H–H at 2.33 Å. Between atoms other than H it is C–N at 3.31 Å.", "No moments survive from a start with parallel spins.", "The band gap is indirect, from the zone-boundary point k = (0.5, 0, 0) to Γ. The least direct gap lies at a point near k = (0.09, 0, 0). Here k is in the reciprocal axes of the conventional cell."]}, "run_times": {"relaxation_and_ground_state": ["The learned potential PET-MAD, first guess at the structure, which DFT may not use (38 atoms): 24 s on 4 vCPUs (AMD EPYC).", "r²SCAN+rVV10 single point, 2 runs (38 atoms, spin-polarised): 10 s (45 k-points) and 12 s (36 k-points) on 16 vCPUs (AMD EPYC).", "r²SCAN+rVV10 relaxation, 5 runs (38 atoms): from 8 s (36 k-points, 2 steps) to 24 s (45 k-points, 15 steps) on 16 vCPUs (AMD EPYC), summing to 73 s.", "r²SCAN+rVV10 single point with band energies, 3 runs (38 atoms, 36 k-points): from 5 s (bands at 8 k-points) to 15 s (bands at 67 k-points) on 16 vCPUs (AMD EPYC), summing to 28 s.", "Together these used 34 vCPU-minutes."]}}